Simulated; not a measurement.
{"material": "amorphous Al₇₅Hf₁₀Zr₁₀La₅ oxide", "nominal_atomic_percent": {"Al": 28.85, "Hf": 3.85, "La": 1.92, "O": 61.54, "Zr": 3.85}, "how_its_cells_were_made": "The learned potential PET-MAD-S 1.6 cooled 6 melts of about 103 atoms (starting temperature 3000 to 3300 K) at 66 to 73 K/ps, with its pressure corrected to DFT's, to 45% of their starting temperature, and then to 300 K in a few ps. VASP, in r²SCAN+rVV10 without spin, then relaxed each glass's atoms and volume at 0 K. Springs kept the hot anions from pairing. So fast a quench leaves more disorder than a real glass has, and the composition may really crystallise or unmix.", "cell": "Number 5 of 6. One cell's values scatter about the glass's.", "atoms_in_the_cell": {"Al": 30, "Hf": 4, "La": 2, "O": 64, "Zr": 4}, "structure": {"method": "A learned potential's quench, last relaxed in r²SCAN+rVV10 by our DFT code.", "cubic_cell_side_angstrom": 10.714, "positions_angstrom": {"Al": [[9.83, 5.23, 2.74], [2.27, 5.02, 7.35], [5.68, 7.02, 9.73], [4.64, 3.26, 8.12], [6.68, 5.61, 7.56], [3.51, 4.41, 4.85], [2.88, 5.55, 10.29], [2.34, 0.8, 3.36], [5.43, 9.96, 3.94], [1.92, 3.31, 1.81], [0.62, 3.34, 4.19], [7.9, 0.08, 3.02], [7.83, 9.2, 8.0], [1.68, 2.95, 9.3], [8.56, 5.37, 5.15], [5.72, 0.13, 7.02], [10.6, 6.65, 0.24], [3.71, 7.38, 4.92], [4.46, 0.87, 1.81], [9.57, 6.59, 7.75], [1.03, 10.66, 9.32], [9.56, 9.64, 0.07], [10.23, 3.67, 7.2], [0.15, 10.55, 4.21], [3.78, 7.5, 7.93], [8.5, 5.27, 10.25], [3.66, 9.31, 10.64], [1.4, 1.46, 6.48], [10.62, 9.18, 6.66], [4.35, 1.79, 5.59]], "Hf": [[0.62, 6.89, 4.82], [6.74, 10.08, 0.4], [4.96, 3.81, 0.61], [6.71, 3.24, 3.42]], "La": [[5.17, 6.8, 2.24], [9.59, 2.1, 0.96]], "O": [[2.29, 3.76, 3.71], [4.75, 10.67, 0.28], [8.55, 10.13, 1.48], [8.19, 4.71, 3.52], [0.9, 4.16, 8.19], [6.26, 8.07, 0.39], [6.17, 10.55, 2.34], [5.53, 2.82, 9.7], [3.24, 3.8, 9.3], [5.34, 2.38, 1.94], [7.29, 0.68, 7.6], [6.22, 9.17, 7.21], [3.34, 8.13, 6.42], [2.08, 5.65, 5.72], [0.73, 1.56, 3.72], [0.52, 2.93, 5.95], [9.23, 2.32, 7.62], [0.09, 7.32, 6.82], [4.68, 1.56, 7.38], [7.45, 1.1, 10.35], [2.72, 1.22, 5.33], [8.96, 7.11, 4.82], [6.3, 3.87, 7.65], [3.53, 3.86, 6.71], [1.27, 10.06, 2.85], [0.18, 6.73, 2.78], [2.81, 1.72, 1.9], [5.19, 8.23, 4.31], [7.07, 5.83, 9.46], [1.58, 1.44, 8.31], [2.13, 9.96, 10.43], [8.62, 3.56, 10.01], [0.14, 0.32, 6.09], [4.35, 8.38, 9.34], [9.31, 5.64, 1.06], [7.67, 2.44, 5.15], [0.33, 9.5, 8.29], [5.28, 6.56, 7.96], [0.12, 3.73, 2.42], [9.22, 0.33, 4.13], [4.62, 5.89, 10.63], [2.34, 7.58, 3.79], [3.12, 4.43, 1.14], [4.89, 3.13, 4.58], [0.31, 8.91, 4.93], [7.86, 1.87, 2.56], [8.81, 9.54, 6.55], [10.53, 8.34, 0.65], [8.19, 9.33, 9.69], [1.58, 6.43, 0.38], [3.91, 10.66, 3.25], [7.24, 9.59, 4.25], [10.37, 4.94, 4.59], [8.02, 7.41, 7.59], [9.14, 5.03, 6.94], [3.48, 8.27, 1.37], [2.68, 6.23, 8.56], [5.41, 0.38, 5.32], [4.34, 5.83, 4.3], [10.4, 0.4, 10.37], [1.07, 2.93, 0.18], [6.2, 4.72, 1.86], [6.93, 5.91, 5.78], [9.81, 6.21, 9.42]], "Zr": [[8.71, 1.04, 6.04], [7.33, 8.02, 5.53], [7.41, 2.4, 8.86], [1.57, 8.23, 1.99]]}}, "density": {"method": "The volume that VASP's r²SCAN+rVV10 gave after the learned potential's quench.", "known_error": "It was 4% from the measured density (root mean square) in 45 oxide glasses and dense films.", "g_per_cm3": 4.31}, "thermal_conductivity": {"method": "Calculated by the harmonic theory of Allen and Feldman, in r²SCAN+rVV10 without spin, by our plane-wave PAW DFT code. That relaxed the cell's atoms again at its volume, to 0.003 eV/Å, and found its force constants by perturbation theory, at 500 eV and Γ. They were interpolated to 4×4×4 wavevectors, with the long-ranged forces of the Born charges. A mode's diffusivity sums its couplings to the others by the heat flux, and we gave that sum's delta function a Gaussian's standard deviation of 1.4 meV, which is four spacings of the lower half of the modes. The modes have Bose–Einstein statistics, and the structure is frozen at every temperature. Anharmonicity, the long free paths of sound waves, any electrons' heat and a film's interfaces are left out.", "known_error": "It usually reads low, and it failed its check on films. For about 55 bulk oxide glasses at room temperature, it gave a median 0.8 of the measured value, and 0.65 to 1.1 for eight in ten. About a quarter of those were measured as diffusivities, which we multiplied by our own heat capacities. For 19 oxide and nitride films the median was 0.8 too, but that range was 0.5 to 1.6, and it predicted the changes between one laboratory's films no better than assuming none. In–Zn and In–Ga–Zn oxides read 0.45 to 0.75, and no oxide of Hf or Zr could be checked. Other temperatures are nearly unchecked, and the cold values can be much lower still, as Si₃N₄'s was at 100 K.", "at_300_k_w_per_m_k": 1.08, "along_x_y_and_z_at_300_k_w_per_m_k": [1.08, 1.06, 1.09], "by_temperature_w_per_m_k": {"100 K": 0.435, "150 K": 0.665, "200 K": 0.844, "250 K": 0.978, "300 K": 1.08, "400 K": 1.2, "500 K": 1.28, "600 K": 1.32}}, "dielectric_response": {"method": "Perturbation theory in r²SCAN+rVV10 by our DFT code, on a shifted 2×2×2 mesh, with the ions' part from the harmonic modes at Γ. One soft mode can dominate that part in a cell.", "known_error": "These weren't themselves checked against measurements. In 356 oxide cells both constants were a median 2% above those of a method in VASP, whose static constant erred by about 25% against measured oxides. That one was 1.6 to 1.8 times too high for five of nine films with much La or Zr, and only 0.4 to 0.6 of the four highest measured constants, those of Nb₂O₅, SrTa₂O₆, LaLuO₃ and a bismuth borate.", "electronic_dielectric_constant": 3.21, "static_dielectric_constant": 11.1, "mean_born_charges_e": {"Al": 2.8, "Hf": 4.56, "La": 4.05, "O": -2.01, "Zr": 4.63}}, "run_times": ["r²SCAN+rVV10 relaxation, perturbation theory with a field and Allen–Feldman sums in our DFT code (104 atoms): 473 s on 16 vCPUs (AMD EPYC)."]}